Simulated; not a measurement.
{"formula": "BaCO3", "space_group": "Pmmn", "property": "point defect", "of": {"defect": "Na on Ba's site"}, "method": {"name": "HSE06 supercell at one k-point, with the atoms held where r²SCAN left them after a search in PBEsol, and corrected for its size", "program": "VASP 6.6.1, with our DFT code for the band gap and the permittivities, and pydefect 0.10.1 for the correction", "known_error": "Only two deep acceptors' levels were checked, which were 0.06 and 0.13 eV deeper than measured; it binds localised holes less deeply than our study in r²SCAN, by up to 2 eV in the widest gaps."}, "notes": ["Charges from +1 to −1 were calculated, in a supercell of 80 atoms whose images lie 10.8 Å apart. There, at one mean-value k-point, away from Γ, VASP relaxed eight defect structures with PBEsol, and then, with r²SCAN, the best at each charge that the defect held. A relaxation stops, often at its first step in the second functional, once it is predicted to gain under 4 meV more in the first or 8 meV in the second, and that gain is counted. One that runs out of steps may have up to 50 meV left. The size correction (after Kumagai and Oba) uses a static permittivity of 10.7 to 15.8 by axis.", "Only the nearest neighbours are listed, so longer bonds may be left out.", "The remaining notes are on the crystal's structure and ground state.", "The gap in r²SCAN is typically 20 to 30% too narrow, by our tests."], "caution": "Some of these results are doubtful; see the notes after them.", "values": {"host_band_gap_eV": 6.47, "stable_charges": [0, -1], "further_charges_may_be_stable": true, "transition_levels": [{"charges": "0/-1", "above_valence_band_eV": null, "below_conduction_band_eV": null}]}, "structure": {"origin_choice": 2, "cell": {"a": 5.188, "b": 5.539, "c": 4.627}, "sites": [["Ba", "2a", 0.25, 0.25, 0.1226], ["C", "2b", 0.25, 0.75, 0.4952], ["O", "2b", 0.25, 0.75, 0.216], ["O", "4e", 0.25, 0.5486, 0.6342]], "relaxed_in": "r²SCAN", "starting_structure": "a calculated one from the Materials Cloud three-dimensional crystals database, as copied in the data set Massive Atomic Diversity"}, "ground_state": {"method": "r²SCAN", "program": "our DFT code", "energy_above_hull_meV_per_atom": 47, "magnetic_order": "none"}, "notes_on_the_results": {"notes": ["VASP then ran HSE06 on two of the defect's structures and on the perfect cell, with the atoms held. Those are the states that were stable in r²SCAN or might become so, and the hybrid hasn't tested any other charge. The valence-band top is the perfect cell's highest level, moved by r²SCAN's step from its k-point to the true top, and the gap of 6.5 eV is HSE06's by our DFT code.", "As the Fermi level rises through the gap, the defect's charge goes from 0 to −1. (0/−1) isn't settled: at a charge of 0, the study in r²SCAN, with self-interaction taken out, traps its hole, and the hybrid binds it less than that study does, and by under 0.6 eV if at all, on a structure from that study. It isn't known whether the defect can turn positive.", "Counting from the valence-band top, the study from r²SCAN's energies, in the same gap, has (0/−1) at 1.20 eV. That study's energy at a charge of 0 isn't plain r²SCAN's, whose self-interaction tends to spread a carrier. The trapped hole's energy is taken from its orbital, as calculated in the same structure without that carrier.", "At a charge of −1, it has 8 O at 2.40 to 2.96 Å and 4 C at 2.88 to 2.96 Å, where Ba had 12 O at 2.80 to 3.04 Å and 4 C at 3.14 to 3.26 Å (of which 4 O are now 3.34 to 3.54 Å away), and lies 0.6 Å off the site.", "With self-interaction taken out, the study in r²SCAN traps a hole 1.20 eV from the valence-band top, at a charge of 0. Methods can differ by half an eV or more on such a carrier, even on one structure.", "These further numbers aren't settled. A state at a charge of 0 isn't counted, since a carrier is bound less than in r²SCAN with its self-interaction taken out. If it is counted, then by HSE06's own states, at 0 and −1, (0/−1) lies 0.29 eV above the valence-band top. The energy of so spread a hole depends on the cell. At its one k-point, the perfect crystal's highest filled level lies 0.14 eV below the valence-band top, and the hole gains up to 0.12 eV by exchange with itself.", "No starting structure put a second hole into the first one's distortion, so a state with two may lie lower than any here, which would deepen its level or add one.", "HSE06 often makes so wide a gap too narrow, by a few tenths of an eV or, in the widest, by over 2 eV, so levels may lie further from one edge or both than is given, and one just inside the true gap may be missed.", "The remaining notes are on the crystal's structure and ground state.", "The crystal lies 47 meV per atom above another structure of this formula, a measured one (COD 9013804) in space group Pnma."]}, "run_times": {"this_property": ["Our DFT code, r²SCAN single point (10 atoms, 72 k-points): 6 s on 4 vCPUs (AMD EPYC).", "Our DFT code, HSE06 single point with band energies (10 atoms, 36 k-points, bands at 4 k-points): 25 s on 16 vCPUs (AMD EPYC).", "Our DFT code, r²SCAN single point with band energies (10 atoms, 192 k-points, bands at 4 k-points): 10 s on 4 vCPUs (AMD EPYC).", "Our DFT code, r²SCAN DFPT Γ-point phonons, permittivity and Born charges with their ground state (10 atoms, 72 k-points, further k-points of its own for the field's response): 20 s on 16 vCPUs (AMD EPYC).", "pydefect, finite-size charge corrections, 18 runs: 2 to 4 s each on 4 vCPUs (AMD EPYC), summing to 46 s.", "Its runs, timed or not, include those on the perfect crystal, and the semilocal search for the defect's structures."]}}